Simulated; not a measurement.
{"formula": "Mg2NiCuGe2", "space_group": "Ibam", "property": "optical response and colour of a metal", "method": {"name": "r²SCAN", "program": "dft", "known_error": "In our tests on 21 metals, its reflectance near 633 nm missed the measured one by 4 percentage points in the median, but by 19 to 28 in copper, TiN and AuAl₂, and in an earlier test by 38 in VN."}, "notes": ["The spectrum is that of independent particles, without local fields or spin–orbit coupling. The free electrons' damping isn't calculated, but taken as 0.1 eV. The transitions between bands are smeared by 0.1 eV, and their lifetimes, which would smooth peaks and dips, are left out.", "A reflectance is a flat surface's at normal incidence, and the colour is that of its mirror reflection in daylight. They and ε are means over polarisations. The film is free-standing and has that mean ε, and the sunlight is AM1.5G. The sphere is far smaller than the wavelength, and a value for a range is a mean over photon energy. The dip is the lowest clear local minimum from 390 to 750 nm, and its place is only rough.", "The lowest plasmon is taken as the first energy at which ε₁ rises through zero with an ε₂ under 2, or under 5 if that zero is sharp. The strongest peak of energy loss can lie far higher. Over 8 eV ε₁ often grazes zero, so the plasmon can be many eV wide, and another zero could have counted. Its energy hasn't been tested against measurement."], "values": {"unscreened_plasma_energy_of_free_electrons_eV": 5.34, "least_unscreened_plasma_energy_over_polarisations_eV": 4.69, "polarisation_of_plasmon_and_onset": "along a", "lowest_plasmon_eV": 15.8, "interband_onset_eV": null, "reflectance_percent": {"450 nm": 37, "550 nm": 36, "633 nm": 48, "650 nm": 50}, "permittivity_at_633_nm": {"ε1": -2.4, "ε2": 8.9}, "dip_in_reflectance": {"wavelength_nm": 530, "reflectance_percent": 33}, "interband_ε2": {"0.5 eV": 66, "0.75 eV": 33, "1 eV": 21, "1.25 eV": 14, "1.5 eV": 11, "2 eV": 8.6, "3 eV": 14, "5 eV": 8.5}, "plasmonic_quality_−ε1/ε2_at_633_nm": 0.27, "colour_CIELAB": {"L*": 69, "a*": 11, "b*": 3, "C*": 11}, "sunlight_absorbed_by_an_opaque_piece_percent": 39, "daylight_through_a_10_nm_film_percent": 47, "width_of_hyperbolic_range_eV": 0.0, "absorption_of_a_small_sphere_in_water_um2_per_um3": {"400 to 700 nm": 21, "700 to 1350 nm": 7.1}, "mean_interband_ε2_from_800_to_2500_nm": 25}, "structure": {"cell": {"a": 5.583, "b": 12.309, "c": 5.576}, "sites": [["Mg", "8j", 0.2463, 0.3402, 0], ["Ni", "4a", 0, 0, 0.25], ["Cu", "4b", 0.5, 0, 0.25], ["Ge", "8j", 0.2379, 0.1172, 0]], "relaxed_in": "r²SCAN", "starting_structure": "a calculated one from the Alexandria database"}, "ground_state": {"method": "r²SCAN", "program": "dft", "energy_above_hull_meV_per_atom": 21, "magnetic_order": "none"}, "notes_on_the_results": {"notes": ["The free electrons' plasma energy is 5.34 eV (5.7 along a, 4.7 along b and 5.6 along c). The plasmon is given for light polarised along a, where the crystal conducts best. That polarisation's ε₁ first rises through zero at 2.24 eV, but with an ε₂ of 6.3 that is too damped to count as a plasmon. The lowest zero that is sharp, or has little loss, is the plasmon at 15.80 eV.", "Up to 8 eV, the mean ε₂ of the transitions between bands has a local peak of 14 at 3.1 eV. For light polarised along a, the ε₂ of the transitions between bands is already over 1 at 0.3 eV, the lowest energy that is looked at, so no onset is given. A clear window, in which it stays under 1 just above the plasmon, is looked for only where the plasmon lies under 5 eV.", "At 633 nm, depending on the polarisation, it reflects 51% along a, 45% along b and 47% along c, a contrast of 6 points.", "Between 0.5 and 5 eV, a small sphere of it in water absorbs with its most prominent peak at 2.19 eV, where its cross-section for each volume is 27 μm² per μm³ and ε is −0.88 + 6.6i for the polarisation that absorbs most. By 5 eV that cross-section has risen further, to 62. The sphere's plasmon needs ε₁ near −3.5 and a small ε₂.", "From 3.44 eV to 3.68 eV, ε₁ is negative for one polarisation and positive for another, and that is the widest of several such stretches. But to count as hyperbolic it has to be larger in size than ε₂ in both, and no such range is 0.05 eV wide. Within that stretch it comes nearest at 3.54 eV, where ε is −1.2 + 14i along a, 1.2 + 14i along b and −0.26 + 14i along c."]}, "run_times": {"this_property": ["r²SCAN single point with independent-particle optics (12 atoms, 320 k-points, 160-point k-mesh for the optics, 155 bands, k·p interpolation between the k-points): 1.8 min on 4 vCPUs (AMD EPYC)."]}}